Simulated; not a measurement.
{"series": "B on Al's site in different crystals", "what_changes": "the host, in order of its band gap", "about": "These values are gathered from the members' own records, and the series may have further members that aren't given here. A pair of members is compared in the methods that have both. The methods disagree on it if two put it in opposite orders, each by more than any stated margin, and it's otherwise too close to tell if one is within that margin. Signs are counted likewise. A percentage is null where the mean size is within the margin. Agreement between methods doesn't show that they're right.", "quantities": [{"quantity": "the donor level, at which it stops being positive, in eV below the conduction-band bottom", "methods_and_checks": ["Each member is one guest atom in a supercell at one k-point, corrected for the cell's size, and usually by a larger cell in r²SCAN, which in narrow gaps has four. With VASP its structures were searched for in PBEsol and relaxed in r²SCAN, with rVV10 where that is named. The hybrids HSE06 and DD-RSH-CAM, in our DFT code, start mainly from those and from each other's, and r²SCAN's levels are set against HSE06's band edges, so the three aren't independent. Spin–orbit coupling is left out. Where an element has several sites, members may be on different ones. A value that isn't settled is left out, and the members' own records have further doubts. On 104 measured levels r²SCAN was 14% of the gap off on average, which passed our mark. It missed on 3d metals on a site and in Ge. On 105 measured levels HSE06 was 13% of the gap off on average, which passed our mark. It missed on 3d metals on a site, on interstitials and in Ge. On 98 measured levels DD-RSH-CAM was 16% of the gap off on average, which passed our mark. It missed on 3d metals on a site, on interstitials, in Ge, on single acceptors, on interstitial hydrogen and on 3d metals. The tests of the method as it's run here weren't blind: the calculation, and our rules for which values count, were refined after results on those cases had been seen, though nothing was fitted to them. In earlier blind tests against measurement, all three passed our mark on hydrogen and missed it on single donors, and r²SCAN passed it on 3d metals and missed it on single acceptors. A level in the gap is never negative, so the tally of signs says nothing here."], "members": [{"member": "In3AlAs4 (P-43m)", "note": "None was found in each method."}, {"member": "GaAlSb2 (P-4m2)", "note": "None was found in each method."}, {"member": "Al2SbAs (P-4m2)", "note": "None was found in each method."}, {"member": "Ga7AlAs8 (F-43m)", "note": "None was found in each method."}, {"member": "Al4Sb3As (P-43m)", "note": "None was found in each method."}, {"member": "Ga3AlAs4 (P-43m)", "note": "None was found in each method."}, {"member": "Al8SbAs7 (F-43m)", "note": "None was found in each method."}, {"member": "AlSb (F-43m)", "note": "None was found in each method."}, {"member": "GaAlAs2 (P-4m2)", "note": "None was found in each method."}, {"member": "AlAs (F-43m)", "note": "None was found in each method."}, {"member": "InAl3As4 (P-43m)", "note": "None was found in each method."}, {"member": "Ga3AlP4 (P-43m)", "note": "None was found in each method."}, {"member": "InAlP2 (P-4m2)", "note": "None was found in each method."}, {"member": "AlP (F-43m)", "note": "None was found in each method."}, {"member": "GaAl3P4 (P-43m)", "note": "None was found in each method."}, {"member": "InAl3P4 (P-43m)", "note": "None was found in each method."}, {"member": "YAl3N4 (Cm)", "note": "It rests on a trapped carrier's orbital in r²SCAN. It isn't settled in HSE06.", "r²SCAN": 2.89, "DD-RSH-CAM": 2.96}, {"member": "InAl7N8 (Cm)", "r²SCAN": 3.55, "HSE06": 3.71, "DD-RSH-CAM": 3.6}, {"member": "LaAlO3 (R-3c)", "note": "It is (+2/0) in DD-RSH-CAM. It isn't settled in r²SCAN and HSE06. It has no larger supercell.", "DD-RSH-CAM": 4.61}, {"member": "GaAl7N8 (Cm)", "note": "It rests on a trapped carrier's orbital in r²SCAN.", "r²SCAN": 4.4, "HSE06": 4.72, "DD-RSH-CAM": 4.67}, {"member": "ScAl7N8 (Cm)", "note": "None is counted, though there may be one, in r²SCAN. It isn't settled in HSE06 and DD-RSH-CAM."}, {"member": "AlN (P6_3mc)", "note": "It rests on a trapped carrier's orbital in r²SCAN.", "r²SCAN": 4.74, "HSE06": 5.06, "DD-RSH-CAM": 5.03}, {"member": "Y3Al5O12 (Ia-3d)", "note": "It rests on a trapped carrier's orbital in r²SCAN. It isn't settled in DD-RSH-CAM.", "r²SCAN": 4.75, "HSE06": 5.19}, {"member": "MgAl2O4 (Fd-3m)", "note": "It rests on a trapped carrier's orbital in r²SCAN.", "r²SCAN": 5.12, "HSE06": 6.07, "DD-RSH-CAM": 6.46}, {"member": "Al2O3 (R-3c)", "note": "It rests on a trapped carrier's orbital in r²SCAN.", "r²SCAN": 6.24, "HSE06": 7.19, "DD-RSH-CAM": 7.6}, {"member": "AlF3 (R-3c)", "note": "It rests on a trapped carrier's orbital in r²SCAN.", "r²SCAN": 6.84, "HSE06": 8.76, "DD-RSH-CAM": 10.27}], "agreement": {"margin": 0.05, "all methods": {"on_each_member's_sign": {"agree": 8, "disagree": 0}, "on_each_pair's_order": {"agree": 26, "disagree": 0, "too_close_to_tell": 1}}, "DD-RSH-CAM against r²SCAN": {"on_each_member's_sign": {"agree": 7, "disagree": 0}, "on_each_pair's_order": {"agree": 21, "disagree": 0}, "mean_difference": 0.973, "mean_absolute_difference_as_percent_of_the_mean_size": 20.2, "mean_absolute_difference_in_changes_between_members_as_percent_of_their_mean_size": 76.8}, "HSE06 against r²SCAN": {"on_each_member's_sign": {"agree": 7, "disagree": 0}, "on_each_pair's_order": {"agree": 20, "disagree": 0, "too_close_to_tell": 1}, "mean_difference": 0.723, "mean_absolute_difference_as_percent_of_the_mean_size": 14.2, "mean_absolute_difference_in_changes_between_members_as_percent_of_their_mean_size": 51.5}}}, {"quantity": "the acceptor level, at which it turns negative, in eV above the valence-band top", "methods_and_checks": ["Each member is one guest atom in a supercell at one k-point, corrected for the cell's size, and usually by a larger cell in r²SCAN, which in narrow gaps has four. With VASP its structures were searched for in PBEsol and relaxed in r²SCAN, with rVV10 where that is named. The hybrids HSE06 and DD-RSH-CAM, in our DFT code, start mainly from those and from each other's, and r²SCAN's levels are set against HSE06's band edges, so the three aren't independent. Spin–orbit coupling is left out. Where an element has several sites, members may be on different ones. A value that isn't settled is left out, and the members' own records have further doubts. On 104 measured levels r²SCAN was 14% of the gap off on average, which passed our mark. It missed on 3d metals on a site and in Ge. On 105 measured levels HSE06 was 13% of the gap off on average, which passed our mark. It missed on 3d metals on a site, on interstitials and in Ge. On 98 measured levels DD-RSH-CAM was 16% of the gap off on average, which passed our mark. It missed on 3d metals on a site, on interstitials, in Ge, on single acceptors, on interstitial hydrogen and on 3d metals. The tests of the method as it's run here weren't blind: the calculation, and our rules for which values count, were refined after results on those cases had been seen, though nothing was fitted to them. In earlier blind tests against measurement, all three passed our mark on hydrogen and missed it on single donors, and r²SCAN passed it on 3d metals and missed it on single acceptors. A level in the gap is never negative, so the tally of signs says nothing here."], "members": [{"member": "In3AlAs4 (P-43m)", "note": "None was found in each method."}, {"member": "GaAlSb2 (P-4m2)", "note": "None was found in each method."}, {"member": "Al2SbAs (P-4m2)", "note": "None was found in each method."}, {"member": "Ga7AlAs8 (F-43m)", "note": "None was found in each method."}, {"member": "Al4Sb3As (P-43m)", "note": "None was found in each method."}, {"member": "Ga3AlAs4 (P-43m)", "note": "None was found in each method."}, {"member": "Al8SbAs7 (F-43m)", "note": "None was found in each method."}, {"member": "AlSb (F-43m)", "note": "None was found in each method."}, {"member": "GaAlAs2 (P-4m2)", "note": "None was found in each method."}, {"member": "AlAs (F-43m)", "note": "None was found in each method."}, {"member": "InAl3As4 (P-43m)", "note": "None was found in each method."}, {"member": "Ga3AlP4 (P-43m)", "note": "None was found in each method."}, {"member": "InAlP2 (P-4m2)", "note": "None was found in each method."}, {"member": "AlP (F-43m)", "note": "None was found in each method."}, {"member": "GaAl3P4 (P-43m)", "note": "None was found in each method."}, {"member": "InAl3P4 (P-43m)", "note": "None was found in each method."}, {"member": "YAl3N4 (Cm)", "note": "It isn't settled in r²SCAN and HSE06.", "DD-RSH-CAM": 4.06}, {"member": "InAl7N8 (Cm)", "note": "None was found in each method."}, {"member": "LaAlO3 (R-3c)", "note": "None is counted, though there may be one, in DD-RSH-CAM. It isn't settled in r²SCAN and HSE06. It has no larger supercell."}, {"member": "GaAl7N8 (Cm)", "note": "None was found in HSE06 and DD-RSH-CAM. None is counted, though there may be one, in r²SCAN."}, {"member": "ScAl7N8 (Cm)", "r²SCAN": 5.28, "HSE06": 5.34, "DD-RSH-CAM": 5.84}, {"member": "AlN (P6_3mc)", "note": "None was found in each method."}, {"member": "Y3Al5O12 (Ia-3d)", "note": "None was found in r²SCAN and HSE06. It isn't settled in DD-RSH-CAM."}, {"member": "MgAl2O4 (Fd-3m)", "note": "It is (0/−2) in each method.", "r²SCAN": 6.88, "HSE06": 6.86, "DD-RSH-CAM": 8.35}, {"member": "Al2O3 (R-3c)", "note": "It is (0/−2) in HSE06 and DD-RSH-CAM.", "r²SCAN": 7.03, "HSE06": 6.98, "DD-RSH-CAM": 8.4}, {"member": "AlF3 (R-3c)", "r²SCAN": 9.32, "HSE06": 9.61, "DD-RSH-CAM": 13.29}], "agreement": {"margin": 0.05, "all methods": {"on_each_member's_sign": {"agree": 4, "disagree": 0}, "on_each_pair's_order": {"agree": 5, "disagree": 0, "too_close_to_tell": 1}}, "r²SCAN against DD-RSH-CAM": {"on_each_member's_sign": {"agree": 4, "disagree": 0}, "on_each_pair's_order": {"agree": 5, "disagree": 0, "too_close_to_tell": 1}, "mean_difference": -1.84, "mean_absolute_difference_as_percent_of_the_mean_size": 20.5, "mean_absolute_difference_in_changes_between_members_as_percent_of_their_mean_size": 46.1}, "HSE06 against DD-RSH-CAM": {"on_each_member's_sign": {"agree": 4, "disagree": 0}, "on_each_pair's_order": {"agree": 5, "disagree": 0, "too_close_to_tell": 1}, "mean_difference": -1.77, "mean_absolute_difference_as_percent_of_the_mean_size": 19.8, "mean_absolute_difference_in_changes_between_members_as_percent_of_their_mean_size": 42.9}}}, {"quantity": "formation energy from the elements at 0 K, with the Fermi level in mid-gap, in eV", "methods_and_checks": ["The guest comes from its element at 0 K, and any atom that it replaces returns to its own, so no compound limits their chemical potentials. The Fermi level is in the middle of HSE06's gap, and each method has its own lowest charge there. The elements have r²SCAN's structures and magnetic orders in each method, but for weak moments and moves worth under 0.05 eV, and any change that r²SCAN found in a larger supercell is added in each. Unless it's noted otherwise, the r²SCAN and rev-vdW-DF2 values are VASP's, shifted by our DFT code's difference from it on single points in r²SCAN. The HSE06 value comes from the same code and supercells as its levels, with no dispersion forces. The rev-vdW-DF2 value comes from single points in VASP on r²SCAN's structures and spins, at each charge within 0.5 eV of the lowest in r²SCAN. HSE06's and rev-vdW-DF2's formation energies haven't been checked against measurements."], "members": [{"member": "In3AlAs4 (P-43m)", "r²SCAN+rVV10": 2.41, "HSE06": 2.42, "rev-vdW-DF2": 2.0}, {"member": "GaAlSb2 (P-4m2)", "r²SCAN+rVV10": 1.89, "HSE06": 1.95, "rev-vdW-DF2": 1.64}, {"member": "Al2SbAs (P-4m2)", "r²SCAN+rVV10": 2.13, "HSE06": 2.16, "rev-vdW-DF2": 1.83}, {"member": "Ga7AlAs8 (F-43m)", "r²SCAN": 2.03, "HSE06": 2.0, "rev-vdW-DF2": 1.66}, {"member": "Al4Sb3As (P-43m)", "r²SCAN+rVV10": 2.11, "HSE06": 2.15, "rev-vdW-DF2": 1.84}, {"member": "Ga3AlAs4 (P-43m)", "r²SCAN": 2.01, "HSE06": 1.98, "rev-vdW-DF2": 1.64}, {"member": "Al8SbAs7 (F-43m)", "r²SCAN": 1.94, "HSE06": 1.93, "rev-vdW-DF2": 1.63}, {"member": "AlSb (F-43m)", "r²SCAN+rVV10": 2.08, "HSE06": 2.16, "rev-vdW-DF2": 1.85}, {"member": "GaAlAs2 (P-4m2)", "r²SCAN": 2.07, "HSE06": 2.04, "rev-vdW-DF2": 1.7}, {"member": "AlAs (F-43m)", "r²SCAN": 2.28, "HSE06": 2.25, "rev-vdW-DF2": 1.93}, {"member": "InAl3As4 (P-43m)", "r²SCAN": 2.38, "HSE06": 2.37, "rev-vdW-DF2": 2.0}, {"member": "Ga3AlP4 (P-43m)", "r²SCAN": 1.75, "HSE06": 1.73, "rev-vdW-DF2": 1.45}, {"member": "InAlP2 (P-4m2)", "r²SCAN": 2.28, "HSE06": 2.31, "rev-vdW-DF2": 1.95}, {"member": "AlP (F-43m)", "r²SCAN": 2.03, "HSE06": 2.04, "rev-vdW-DF2": 1.74}, {"member": "GaAl3P4 (P-43m)", "r²SCAN": 1.91, "HSE06": 1.91, "rev-vdW-DF2": 1.61}, {"member": "InAl3P4 (P-43m)", "r²SCAN": 2.17, "HSE06": 2.18, "rev-vdW-DF2": 1.86}, {"member": "YAl3N4 (Cm)", "r²SCAN": 1.95, "HSE06": 1.85, "rev-vdW-DF2": 1.82}, {"member": "InAl7N8 (Cm)", "r²SCAN": 2.58, "HSE06": 2.49, "rev-vdW-DF2": 2.12}, {"member": "GaAl7N8 (Cm)", "r²SCAN": 2.53, "HSE06": 2.42, "rev-vdW-DF2": 2.06}, {"member": "ScAl7N8 (Cm)", "r²SCAN": 2.63, "HSE06": 2.52, "rev-vdW-DF2": 2.19}, {"member": "AlN (P6_3mc)", "r²SCAN": 2.56, "HSE06": 2.45, "rev-vdW-DF2": 2.09}, {"member": "Y3Al5O12 (Ia-3d)", "r²SCAN": 2.46, "HSE06": 2.31, "rev-vdW-DF2": 2.1}, {"member": "MgAl2O4 (Fd-3m)", "r²SCAN": 4.5, "HSE06": 4.32, "rev-vdW-DF2": 4.29}, {"member": "Al2O3 (R-3c)", "r²SCAN": 3.66, "HSE06": 3.53, "rev-vdW-DF2": 3.37}, {"member": "AlF3 (R-3c)", "note": "The shift of VASP's values is 0.26 eV downwards.", "r²SCAN": 6.59, "HSE06": 6.29, "rev-vdW-DF2": 6.13}], "agreement": {"margin": 0.1, "all methods": {"on_each_member's_sign": {"agree": 25, "disagree": 0}, "on_each_pair's_order": {"agree": 228, "disagree": 3, "too_close_to_tell": 69}}, "rev-vdW-DF2 against HSE06": {"on_each_member's_sign": {"agree": 25, "disagree": 0}, "on_each_pair's_order": {"agree": 230, "disagree": 3, "too_close_to_tell": 67}, "mean_difference": -0.29, "mean_absolute_difference_as_percent_of_the_mean_size": 11.8, "mean_absolute_difference_in_changes_between_members_as_percent_of_their_mean_size": 12.6}, "r²SCAN against HSE06": {"on_each_member's_sign": {"agree": 20, "disagree": 0}, "on_each_pair's_order": {"agree": 155, "disagree": 0, "too_close_to_tell": 35}, "mean_difference": 0.0695, "mean_absolute_difference_as_percent_of_the_mean_size": 2.9, "mean_absolute_difference_in_changes_between_members_as_percent_of_their_mean_size": 9.6}, "r²SCAN+rVV10 against HSE06": {"on_each_member's_sign": {"agree": 5, "disagree": 0}, "on_each_pair's_order": {"agree": 7, "disagree": 0, "too_close_to_tell": 3}, "mean_difference": -0.044, "mean_absolute_difference_as_percent_of_the_mean_size": 2.0, "mean_absolute_difference_in_changes_between_members_as_percent_of_their_mean_size": 17.9}}}]}